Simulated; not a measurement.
{"formula": "Sc3Cu2Au", "space_group": "P-3m1", "property": "orbital make-up of the electronic states", "method": {"name": "r²SCAN, with Löwdin's projections of the states", "program": "our DFT code", "known_error": "In our tests on 61 crystals, our DFT code and VASP agreed within 0.05 eV on a centre and 1 point on a share nine times in ten, but another choice of orbitals often changes a share by 10 to 60% of itself, and typically moves a centre by 0.1 eV, or by 0.3 for an early metal's d and 0.7 for a metal's p."}, "notes": ["Our DFT code projects the states on free atoms' orbitals, made orthogonal by Löwdin's method, and our own script averages over energy, so counts and shares are approximate.", "A shell's centre is the mean energy of the middle 80% of its filled states, over all its element's atoms, and its marks are the means around their 10% and 90% points. Its count includes its share of the bonds, so a formally empty shell has one too.", "Energies are from the Fermi level, and states are counted down to −12 eV, or −17 for Sc 3d. A shell may have gaps between its marks, so its centre is a mean and needn't be a level. Weight in a distant band can pull a mark far out, and the centre too.", "Densities of states are of both spins, and are converged to about 5%, except beside narrow peaks and in dips. Those at the Fermi level are averaged over about 0.1 eV, so beside a steep edge they take in its tail.", "The rest of the states lies in shells that aren't named, such as most elements' outer s, or in no orbital, as between the atoms. Most metals' empty p shells aren't projected on, so their neighbours' counts and shares take in part of that weight.", "The d shell of Sc is wide enough to take in part of the neighbours' states, so its weight in the filled states and at the Fermi level can be too high.", "These states are calculated without spin–orbit coupling, which would split Au 5d."], "structure": {"cell": {"a": 4.652, "c": 11.415}, "sites": [["Sc", "2c", 0, 0, 0.2436], ["Sc", "2d", "1/3", "2/3", 0.0786], ["Sc", "2d", "1/3", "2/3", 0.5841], ["Cu", "1a", 0, 0, 0], ["Cu", "1b", 0, 0, 0.5], ["Cu", "2d", "1/3", "2/3", 0.8379], ["Au", "2d", "1/3", "2/3", 0.3321]], "relaxed_in": "r²SCAN", "starting_structure": "a calculated one from the Alexandria database"}, "values": {"filled_shells": {"Sc 3d": {"electrons_per_atom": 1.9, "centre_eV": -2.04, "lower_mark_eV": -5.2, "upper_mark_eV": -0.3}, "Cu 3d": {"electrons_per_atom": 9.7, "centre_eV": -3.24, "lower_mark_eV": -3.7, "upper_mark_eV": -2.7}, "Au 5d": {"electrons_per_atom": 9.5, "centre_eV": -5.49, "lower_mark_eV": -5.8, "upper_mark_eV": -4.6}}, "states_at_the_fermi_level_per_eV_per_atom": 0.61, "mean_states_per_eV_per_atom_in_ranges_from_the_fermi_level": {"−1.5 to 0 eV": 0.58, "−0.3 to 0 eV": 0.62, "0 to 0.3 eV": 0.63, "0 to 1.5 eV": 0.98}, "shares_at_the_fermi_level_percent": {"Sc 3d": 61, "Cu 3d": 6, "Au 5d": 2, "the rest": 31}, "states_at_the_fermi_level_per_eV_per_atom_of_its_element": {"Sc 3d": 0.74, "Cu 3d": 0.11, "Au 5d": 0.084}}, "ground_state": {"method": "r²SCAN", "program": "our DFT code", "energy_above_hull_meV_per_atom": 12, "magnetic_order": "none"}, "notes_on_the_results": {"notes": ["Within 1.5 eV of the Fermi level the density of states, per eV and atom and averaged over about 0.1 eV, is highest (1.62) at +0.75 eV. It stays above half of that from +0.33 to +0.93 eV. Within 1.5 eV of the Fermi level it is lowest (0.26) at +1.05 eV."]}, "run_times": {"this_property": ["Our DFT code, r²SCAN single point with density of states (12 atoms, 243 k-points, 1,536-point k-mesh for the density of states): 30 s on 16 vCPUs (Intel Xeon)."]}}